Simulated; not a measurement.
{"formula": "AuF2", "space_group": "I4/mcm", "property": "effective masses", "method": {"name": "r²SCAN without spin–orbit coupling or phonons, as the bare bands' conductivity masses, averaged over each edge's carriers at 300 K", "program": "The DFT code and BoltzTraP2 26.3.1"}, "notes": ["A carrier's mass is the harmonic mean over directions.", "The distance to the next band is the least at one k-point, among the states within 0.1 eV of the edge.", "Spin–orbit coupling on its heavy atoms can change the masses markedly.", "Coordinates of k are in the reciprocal axes of the conventional cell.", "The remaining notes are on the crystal's structure and ground state.", "With spin–orbit coupling a gap in r²SCAN is usually too narrow, so it needn't be nearer the real one than the gap without."], "caution": "Some of these results are doubtful; see the notes after them.", "structure": {"cell": {"a": 5.772, "c": 10.835}, "sites": [["Au", "4a", 0, 0, 0.25], ["Au", "4d", 0, 0.5, 0], ["F", "16l", 0.1706, 0.6706, 0.1276]], "relaxed_in": "r²SCAN", "starting_structure": "a calculated one from the Alexandria database"}, "values": {"electron_mass_mₑ": 1.6, "electron_masses_by_direction_mₑ": {"in the ab plane": 2.9, "along c": 0.87}, "electron_density_of_states_mass_mₑ": 3.7, "effective_density_of_conduction_states_at_300_K_per_cm3": 1.8e+20, "conduction_bottom_at": "Γ", "distance_to_the_next_conduction_band_eV": 0.0, "hole_mass_mₑ": 3.7, "hole_masses_by_direction_mₑ": {"in the ab plane": 3.2, "along c": 5.6}, "hole_density_of_states_mass_mₑ": 6.0, "effective_density_of_valence_states_at_300_K_per_cm3": 3.7e+20, "valence_top_at": "zone-boundary point k = (0.5, 0.5, 0)", "distance_to_the_next_valence_band_eV": 0.0}, "ground_state": {"method": "r²SCAN", "program": "dft", "energy_above_hull_meV_per_atom": 82, "magnetic_order": "none"}, "notes_on_the_results": {"notes": ["Two bands meet at the conduction bottom, to within 5 meV.", "With spin–orbit coupling the valence top is at Γ, so the holes' masses may differ from these.", "The gap of these bands, 0.76 eV, is well under HSE06's with spin–orbit coupling, 1.57, so their edges may be other states than the real ones, or have other shapes.", "The remaining notes are on the crystal's structure and ground state.", "Another structure of this formula, one built by analogy with a form of AgF₂, in space group Cmce, lies 20 meV per atom below the crystal.", "In our tests on compounds of Rh, Ir, Pd, Pt or Au with oxygen or a halogen, so narrow a gap in r²SCAN was typically 45 to 65% narrower than HSE06's, which may itself be too wide."], "on_the_method": {"known_error": "We have no test on bands as narrow as its holes', whose masses depend strongly on the functional, and whose real carriers often hop as small polarons."}}, "run_times": {"this_property": ["r²SCAN single point with band energies (12 atoms, 147 k-points, bands at 38 k-points): 10 s on 4 vCPUs (Intel Xeon).", "r²SCAN single point with band energies, 4 runs (12 atoms, 147 k-points): from 6 s (bands at 256 k-points) to 20 s (bands at 320 k-points) on 16 vCPUs, summing to 40 s.", "BoltzTraP2, band interpolation and Boltzmann transport (12 atoms, 7 bands, 463 irreducible k-points): 4 s on 4 vCPUs (AMD EPYC).", "Together these used 12 vCPU-minutes."]}}